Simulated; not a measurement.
{"formula": "Dy2O3", "space_group": "Ia-3", "property": "relaxed structure and ground state", "method": {"name": "BLYP", "program": "our DFT code", "in_general": "The crystal is relaxed with density functional theory in our DFT code, a plane-wave PAW code, using BLYP, a GGA functional, with spin. DFT starts from a learned potential's guess (PET-MAD or PET-OMat) where that lies near the starting structure, and from the starting structure too where the guess goes far. A few collinear magnetic orders are tried wherever a moment survives, and the relaxation keeps the starting symmetry unless such an order lowers it. All this is at 0 K, for perfectly ordered crystals, without zero-point energy, spin–orbit coupling, a Hubbard U or long-range dispersion forces.", "caveats": ["Holding 4f in the core can leave false steps in formation energy against La and Lu, which keep it in the valence. We haven't measured them in BLYP. A frozen 4f shell overstates the lanthanides' contraction. In our r²SCAN tests against measured cells, insulators' volumes were typically 2% too large with Pr or Nd and 1 to 2% too small with Dy to Tm, against 0.5% too large with Y, La or Lu.", "Our PAW files hold the 4f electrons of Dy in the core, as those of a trivalent ion, so its 4f moments and levels are left out unless a method treats that shell by name."]}, "notes": ["Dy is calculated as trivalent, with its 4f electrons held in the core, so their moment and levels are left out. Its PAW file is pslibrary's, regenerated by Quantum ESPRESSO 7.5's atomic code with an added f projector that was set by agreement with VASP.", "Holding 4f in the core can leave false steps in formation energy against La and Lu, which keep it in the valence. We haven't measured them in BLYP. A frozen 4f shell overstates the lanthanides' contraction. In our r²SCAN tests against measured cells, insulators' volumes were typically 2% too large with Pr or Nd and 1 to 2% too small with Dy to Tm, against 0.5% too large with Y, La or Lu."], "structure": {"cell": {"a": 10.778}, "sites": [["Dy", "8a", 0, 0, 0], ["Dy", "24d", 0.2821, 0, 0.25], ["O", "48e", 0.0986, 0.1411, 0.6296]], "relaxed_in": "BLYP", "starting_structure": "a calculated one from the Materials Project", "before_relaxation": {"space_group": "Ia-3", "cell": {"a": 10.665}, "sites": [["Dy", "8a", 0, 0, 0], ["Dy", "24d", 0.2821, 0, 0.25], ["O", "48e", 0.0989, 0.1411, 0.6293]]}}, "values": {"volume_Å3_per_atom": 15.65, "density_g_per_cm3": 7.91, "formation_energy_eV_per_atom": -3.73, "band_gap_eV": 3.95, "least_direct_gap_eV": 3.96, "magnetic_order_without_4f_moments": "none"}, "notes_on_the_results": {"notes": ["Relaxed Dy₂O₃: space group Ia-3, 40 atoms in the primitive cell, 15.65 Å³ per atom, 7.91 g/cm³", "Neighbours: Dy1 has 6 O at 2.32 Å [DyO₆ octahedron, angles 80 to 100°]. Dy2 has 6 O (2 at 2.28, 2 at 2.30 and 2 at 2.38 Å). O has 4 Dy at 2.28 to 2.38 Å. The shortest Dy–Dy distance is 3.57 Å.", "Formation energy: −3.730 eV per atom, from hcp Dy (space group P6_3/mmc) and O₂ molecules.", "Magnetism: no moments survive from a start with parallel spins. Dy's 4f moment is left out, since its 4f electrons are held in the core.", "Band gap (BLYP): 3.95 eV, indirect, from a point near k = (0.4, 0, 0) to Γ. At their nearest, the two edges' k-points lie 0.23 Å⁻¹ apart. The least direct gap is 3.96 eV, at Γ. Here k is in the reciprocal axes of the conventional cell."]}, "run_times": {"this_calculation": ["The learned potential PET-OMat, first guess at the structure, which DFT may not use (40 atoms): 10 s on 4 vCPUs (Intel Xeon).", "Our DFT code, BLYP single point, 2 runs (40 atoms): 12 s (4×4×4 k-mesh) and 20 s (3×3×3 k-mesh, spin-polarised) on 4 vCPUs (AMD EPYC).", "Our DFT code, BLYP relaxation (40 atoms, 3×3×3 k-mesh, 6 steps): 53 s on 16 vCPUs (AMD EPYC).", "Our DFT code, BLYP single point with band energies, 2 runs (40 atoms, 3×3×3 k-mesh): 7 s (bands at 12 k-points) and 11 s (bands at 26 k-points) on 16 vCPUs (AMD EPYC).", "Together these used 22 vCPU-minutes."]}}